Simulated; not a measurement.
{"formula": "SrNiRhSn2", "space_group": "P4/nmm", "property": "plasma frequency and Fermi velocity", "method": {"name": "r²SCAN", "program": "The DFT code and BoltzTraP2 26.3.1", "known_error": "In our tests on 28 metals, its plasma frequencies missed the measured ones by 13% in the median and were mostly too high, most of all in the magnets Fe and FeSn, at 1.7 and 2.6 times the measured."}, "notes": ["BoltzTraP2 interpolated the bands from 252 irreducible k-points. The sums over the Fermi surface are at 300 K, without spin–orbit coupling. The plasma frequency is Drude's, unscreened. All electrons are taken to have one mean free path λ, which isn't calculated. Correlations that make electrons heavier are left out."], "structure": {"origin_choice": 2, "cell": {"a": 4.472, "c": 10.631}, "sites": [["Sr", "2c", 0.25, 0.25, 0.2476], ["Ni", "2c", 0.25, 0.25, 0.6248], ["Rh", "2a", 0.75, 0.25, 0], ["Sn", "2b", 0.75, 0.25, 0.5], ["Sn", "2c", 0.25, 0.25, 0.8691]], "relaxed_in": "r²SCAN", "starting_structure": "a calculated one from the Open Quantum Materials Database"}, "values": {"plasma_frequency_eV": 3.92, "rms_fermi_velocity_1e5_m_per_s": 5.42, "resistivity_times_mean_free_path_1e-16_ohm_m2": 18.2, "lowest_plasma_frequency_eV": 3.36, "highest_plasma_frequency_eV": 4.17, "resistivity_times_mean_free_path_along_best_axis_1e-16_ohm_m2": 15.5, "resistivity_times_mean_free_path_along_worst_axis_1e-16_ohm_m2": 28.5}, "ground_state": {"method": "r²SCAN", "program": "dft", "energy_above_hull_meV_per_atom": 0, "magnetic_order": "none"}, "notes_on_the_results": {"notes": ["The plasma frequency is 4.17 eV in the ab plane and 3.36 along c, with a root mean square of 3.92. On their own k-mesh, these sums have 0.42 states per eV and atom at the Fermi level.", "The resistivity times λ is 15.5 × 10⁻¹⁶ Ω m² in the ab plane and 28.5 along c, with a harmonic mean of 18.2."]}, "run_times": {"this_property": ["r²SCAN single point with band energies (10 atoms, 200 k-points, bands at 50 k-points): 20 s on 4 vCPUs (AMD EPYC).", "r²SCAN single point with band energies, 4 runs (10 atoms, 200 k-points): from 10 s (bands at 105 k-points) to 25 s (bands at 320 k-points) on 16 vCPUs (AMD EPYC), summing to 76 s.", "BoltzTraP2, band interpolation and Boltzmann transport, 3 runs (10 atoms, 9 bands): from 5 s (50 irreducible k-points) to 5 s (252 irreducible k-points) on 4 vCPUs (Intel Xeon), summing to 15 s.", "Together these used 23 vCPU-minutes."]}}